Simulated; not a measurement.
{"formula": "BaSr3Ti4O12", "space_group": "I4mm", "property": "barrier to an ion's migration", "of": {"ion": "Ba", "charge": 2, "mechanism": "interstitial", "path": "the easiest"}, "method": {"name": "a search for hops in the learned potential PET-MAD, which gave no path to be calculated in r²SCAN", "program": "UPET 0.3.1 and ASE 3.30", "known_error": "For insulators' own interstitials we have compared only four barriers with measurements, and plain r²SCAN was 0.2 to 0.4 eV too low for F in three fluorites, and 0.06 for Ag in AgBr."}, "notes": ["The search ran in the learned potential PET-MAD, in a supercell of 80 atoms that repeats every 11.1 Å, with the crystal's lattice held. The interstitial and its saddles were then relaxed again in a cell of 320 atoms (15.7 Å), whose energies are given. The potential has no notion of charge.", "Within one search, any second potential only recalculates the energies, with no atom moved, and its figures aren't given here.", "The remaining notes are on the crystal's structure and ground state.", "The gap in r²SCAN is typically 20 to 30% too narrow, by our tests."], "structure": {"cell": {"a": 7.844, "c": 7.927}, "sites": [["Ba", "2a", 0, 0, 0.0004], ["Sr", "2a", 0, 0, 0.4955], ["Sr", "4b", 0, 0.5, 0.4962], ["Ti", "8c", 0.2497, 0.2497, 0.744], ["O", "8c", 0.2472, 0.2472, 0.5089], ["O", "8d", 0.2512, 0, 0.2589], ["O", "8d", 0.2527, 0, 0.7565]], "relaxed_in": "r²SCAN", "starting_structure": "an ordered model of a disordered alloy, made by putting other elements into a structure from the Materials Project or the Crystallography Open Database and relaxing it with the learned potential PET-OMat"}, "values": {"barrier_eV": null}, "ground_state": {"method": "r²SCAN", "program": "dft", "energy_above_hull_meV_per_atom": 5, "magnetic_order": "none"}, "notes_on_the_results": {"notes": ["No barrier is given, since in the learned potential PET-MAD the extra Ba takes a site of Sr and pushes that atom out, which would then move on in its place.", "The interstitial can rest in several forms. The lowest turned up only along one of the paths, and is at (0.00, 0.50, 0.97), with 12 O at 2.64 to 2.95 Å and 1 Sr at 2.99 Å (2 atoms of Sr have moved up to 2.8 Å). Form A, which is 1.73 eV higher, is at (0.00, 0.36, 0.50), with 4 O at 2.34 to 2.38 Å and 1 Sr at 2.55 Å (1 atom of Sr has moved 1.4 Å). Form B, which is 1.75 eV higher, is at (0.00, 0.50, 0.65), with 4 O at 2.34 to 2.39 Å and 1 Sr at 2.55 Å (1 atom of Sr has moved 1.4 Å). Form C, which is 1.80 eV higher, is at (0.36, 0.50, 0.01), with 4 O at 2.33 to 2.40 Å and 1 Sr at 2.55 Å (1 atom of Sr has moved 1.4 Å). Form D, which is 1.94 eV higher, is at (0.00, 0.00, 0.36), with 4 O at 2.38 Å and 1 Sr at 2.54 Å (1 atom of Sr has moved 1.4 Å).", "Energies are counted from the interstitial's lowest form. The interstitial's lowest hops are one from form A to form C, of 1.68 Å along a, with its saddle at 2.45 eV; one from form A to form A, of 2.25 Å along a, at 2.97 eV; one from form C to form C, of 2.24 Å along a, at 3.05 eV; one from form C to form C, of 1.58 Å along ⟨110⟩, at 3.06 eV; one from form B to form B, of 3.96 Å along c, at 3.24 eV. Of 11 candidate hops, 10 were followed to a saddle.", "As the potential relaxes them, without DFT, the hops that it followed to a saddle cross the crystal along a, or along a like direction in a separate row at 3.05 eV, which fails a check and may be far off. That figure doesn't count as a value. Every barrier, place, length and energy here, but the perfect crystal's, comes from structures that the learned potential relaxed and DFT didn't."]}, "run_times": {"this_property": ["The learned potential PET-MAD, relaxations and nudged elastic bands for an interstitial's hops (81 atoms, at least 10 paths, minima and saddles relaxed again with 321 atoms): 80 min on 16 vCPUs (Intel Xeon)."]}}